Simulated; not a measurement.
{"formula": "La6RuIr2", "space_group": "P2_1/c", "property": "Mössbauer parameters", "of": {"nucleus": "99Ru"}, "method": {"name": "r²SCAN", "program": "dft", "known_error": "In our tests its isomer shifts missed 11 measured ones by 0.06 mm/s on average, of a range of 1.9."}, "notes": ["The parameters are for atoms at rest. Velocities are for the γ ray of 89.4 keV. The coupling is eQVzz, for the excited level's tabulated quadrupole moment Q of +231 mb (Stone, IAEA, INDC(NDS)-0833, 2021).", "The isomer shift is against Ru metal, from the density at the nucleus by a straight line that is fitted to the measured shifts of 11 sites. Four of those are complex ions, which we calculated in salts of our own choice. We haven't compared this nucleus's calculated couplings with measured ones.", "Spin–orbit coupling is left out, which can move the gradients at and beside Ir. In our tests it moved some heavy elements' by next to nothing, and Bi's in Bi₂Se₃ by over half."], "values": {"sites": {"Ru": {"isomer_shift_mm_per_s": 0.42, "quadrupole_coupling_mm_per_s": -0.27, "Vzz_1e21_V_per_m2": -3.52, "asymmetry": 0.36, "Vzz_axis": "at 62° to its shortest bond (to La)"}}}, "structure": {"cell": {"a": 7.048, "b": 7.403, "c": 12.289, "beta": 120.03}, "sites": [["La", "4e", 0.0671, 0.0781, 0.2394], ["La", "4e", 0.2756, 0.6886, 0.0929], ["La", "4e", 0.3818, 0.1806, 0.0618], ["Ru", "2a", 0, 0, 0], ["Ir", "4e", 0.3269, 0.1004, 0.7863]], "relaxed_in": "r²SCAN", "starting_structure": "a calculated one from the Alexandria database"}, "ground_state": {"method": "r²SCAN", "program": "dft", "energy_above_hull_meV_per_atom": 40, "magnetic_order": "none"}, "notes_on_the_results": {"notes": ["By Löwdin's projections, Ru's d orbitals hold 7.57 electrons, and dxy + dx²−y² − (dxz + dyz)/2 − dz² is 0.00, with z along the axis of Vzz. These counts move charge from anions to cations, so they compare only between sites with like neighbours, and to about 0.03 electron. A positive imbalance makes Vzz more positive, but uneven p orbitals, which aren't counted, often outweigh it."]}, "run_times": {"this_property": ["r²SCAN single point with electric field gradients, 2 runs (18 atoms): 63 s (168 k-points) and 2.0 min (360 k-points) on 16 vCPUs (Intel Xeon).", "r²SCAN single point (18 atoms, 168 k-points): 35 s on 16 vCPUs (AMD EPYC).", "Together these used 58 vCPU-minutes."]}}